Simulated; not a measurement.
{"formula": "RbCr5Se8", "space_group": "C2/m", "property": "magnetic ground state among collinear orders", "method": {"name": "r²SCAN", "program": "dft", "known_error": "On insulators without a U in our tests, it told rightly whether a magnet has a net moment or is an antiferromagnet in 124 of 135, missed measured ordered moments by 0.4 μB on average, and gave an order to 9 of 22 that really have none. Its competing phases and elements may have used one too. Put on one zero, their energies agreed within 0.13 meV per atom in nine of ten, but about one magnetic run in fifty ended in another state."}, "notes": ["The moments are spins alone, and a site's is that within a sphere whose radius is about 0.4 of its atom's shortest bond.", "A label such as Cr1 counts that element's sites, in the structure's order."], "caution": "Some of these results are doubtful; see the notes after them.", "values": {"magnetic_order": "ferromagnetic", "kind_of_order_is_decided_in_this_method": true, "net_moment_μB_per_formula_unit": 15.0, "magnetisation_T": 0.57, "site_moments_μB": {"Cr1": 2.91, "Cr2": 2.94, "Cr3": 2.95, "Se1": -0.11, "Se2": -0.09, "Se3": -0.15, "Se4": -0.12}, "list_of_orders": [{"order": "parallel spins", "energy_meV_per_magnetic_atom": 0}, {"order": "spins opposed in all of the Cr2–Cr3 pairs at 3.15 Å, none of the Cr1–Cr2 pairs at 3.58 Å, none of the Cr3–Cr3 pairs at 3.58 Å, all of the Cr2–Cr2 pairs at 3.85 Å, all of the Cr1–Cr3 pairs at 4.65 Å and all of the Cr2–Cr3 pairs at 4.85 Å", "energy_meV_per_magnetic_atom": 6.1}, {"order": "spins opposed in none of the Cr2–Cr3 pairs at 3.15 Å, none of the Cr1–Cr2 pairs at 3.58 Å, none of the Cr3–Cr3 pairs at 3.58 Å, all of the Cr2–Cr2 pairs at 3.85 Å, none of the Cr1–Cr3 pairs at 4.65 Å and none of the Cr2–Cr3 pairs at 4.85 Å", "energy_meV_per_magnetic_atom": 8.4}]}, "structure": {"cell": {"a": 18.975, "b": 3.683, "c": 9.157, "beta": 105.06}, "sites": [["Rb", "2a", 0, 0, 0], ["Cr", "2d", 0, 0.5, 0.5], ["Cr", "4i", 0.1586, 0, 0.4777], ["Cr", "4i", 0.2046, 0, 0.8343], ["Se", "4i", 0.0758, 0, 0.6517], ["Se", "4i", 0.2614, 0, 0.3431], ["Se", "4i", 0.3291, 0, 0.0115], ["Se", "4i", 0.4143, 0, 0.6719]], "relaxed_in": "r²SCAN", "starting_structure": "a calculated one from the Materials Project"}, "ground_state": {"method": "r²SCAN", "program": "dft", "energy_above_hull_meV_per_atom": 0}, "notes_on_the_results": {"notes": ["By their coarse meshes of k-points, the list's energies can be several meV off.", "This is the lowest state found from 29 collinear starts. The list's distances and energies, per Cr, are from rougher runs with fewer k-points, on the structure relaxed from parallel spins. With the two compared states relaxed and with the full k-points, the best other state lies 2.3 meV per Cr higher. The gap depends on the magnetic order: on the k-points of the final runs in r²SCAN, an order with opposed spins at +2.3 meV per Cr has a gap about 0.4 eV wider than the given order's. The list leaves out further states, from +11.6 up.", "Without a U, the gap in r²SCAN of a compound with moments on an open d shell can be several times too narrow."]}}